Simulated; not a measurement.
{"formula": "ScIrSn2", "space_group": "Cmcm", "property": "plasma frequency and Fermi velocity", "method": {"name": "r²SCAN", "program": "The DFT code and BoltzTraP2 26.3.1", "known_error": "In our tests on 28 metals, its plasma frequencies missed the measured ones by 13% in the median and were mostly too high, most of all in the magnets Fe and FeSn, at 1.7 and 2.6 times the measured."}, "notes": ["BoltzTraP2 interpolated the bands from 560 irreducible k-points. The sums over the Fermi surface are at 300 K, without spin–orbit coupling. The plasma frequency is Drude's, unscreened. All electrons are taken to have one mean free path λ, which isn't calculated. Correlations that make electrons heavier are left out.", "The remaining notes are on the crystal's structure and ground state.", "r²SCAN puts grey tin, the reference for Sn, about 0.1 eV per atom too far below white tin, the metal (against the real difference in Mehl et al., arXiv:2010.07168). So a metal's formation energy can be about 0.1 eV too high for each Sn atom, as our fit to measured intermetallics also finds, with a wide scatter. That changes its energy above the hull only where elemental Sn is a competing phase."], "values": {"plasma_frequency_eV": 2.79, "rms_fermi_velocity_1e5_m_per_s": 3.92, "resistivity_times_mean_free_path_1e-16_ohm_m2": 28.5, "lowest_plasma_frequency_eV": 2.53, "highest_plasma_frequency_eV": 2.91, "resistivity_times_mean_free_path_along_best_axis_1e-16_ohm_m2": 25.2, "resistivity_times_mean_free_path_along_worst_axis_1e-16_ohm_m2": 31.2}, "structure": {"cell": {"a": 4.183, "b": 10.216, "c": 7.643}, "sites": [["Sc", "4c", 0, 0.0712, 0.25], ["Ir", "4c", 0, 0.785, 0.25], ["Sn", "8f", 0, 0.3632, 0.0445]], "relaxed_in": "r²SCAN", "starting_structure": "a guess, made by putting other elements into a known structure and scaling its cell"}, "ground_state": {"method": "r²SCAN", "program": "dft", "energy_above_hull_meV_per_atom": 84, "magnetic_order": "none"}, "notes_on_the_results": {"notes": ["The plasma frequency is 2.91 eV along b, 2.91 along a and 2.53 along c, with a root mean square of 2.79. On their own k-mesh, these sums have 0.40 states per eV and atom at the Fermi level.", "The resistivity times λ is 25.2 × 10⁻¹⁶ Ω m² along b, 29.9 along a and 31.2 along c, with a harmonic mean of 28.5."]}, "run_times": {"this_property": ["r²SCAN single point with band energies (8 atoms, 288 k-points, bands at 90 k-points): 23 s on 4 vCPUs (AMD EPYC).", "r²SCAN single point with band energies, 4 runs (8 atoms, 288 k-points): from 12 s (bands at 228 k-points) to 18 s (bands at 320 k-points) on 16 vCPUs (AMD EPYC), summing to 55 s.", "BoltzTraP2, band interpolation and Boltzmann transport, 3 runs (8 atoms, 6 bands): from 4 s (90 irreducible k-points) to 9 s (560 irreducible k-points) on 4 vCPUs (Intel Xeon), summing to 18 s.", "Together these used 17 vCPU-minutes."]}}